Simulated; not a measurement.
{"formula": "Ca2CeThAs4", "space_group": "P2/m", "property": "relaxed structure and formation energy", "method": {"name": "r²SCAN+rVV10", "program": "our DFT code", "known_error": "On compounds with a large volume per atom in our tests, it missed measured formation enthalpies by 0.06 eV per atom and volumes by 1.7% on average. Its competing phases and elements may have used any of our builds. Put on one zero, their energies agreed within 0.13 meV per atom in nine of ten, but about one magnetic run in fifty ended in another state."}, "notes": ["A learned potential took the relaxation's first steps, and DFT finished it. No distortion of lower symmetry was looked for, except any that an order of spins or orbitals brings, so the crystal may be unstable against one.", "The values with spin–orbit coupling rest on a further run, with no atom moved. All the others leave it out. In our tests on ThN and ThTe, the coupling raised the formation energy by 0.01 eV per atom in our DFT code, but by 0.06 and 0.03 in VASP.", "The hull is built from a list of measured and predicted phases of these elements, in the same method. Most of those were relaxed by a learned potential and then loosely by DFT, which in a few left the potential's cell as it was.", "In our tests the cohesive energies of Th to Cm missed by up to 1 eV per atom.", "A label such as Ca1 counts that element's sites, in the structure's order.", "Through its 6 As, Ca1 shares edges with 6 Ca, 4 Ce and 2 Th, and corners with 6 Th. Through its 6 As, Ca2 shares edges with 6 Ca, 2 Ce and 4 Th, and corners with 6 Ce. Through its 6 As, Ce shares edges with 6 Ca, 2 Ce and 4 Th, and corners with 6 Ca. Through its 6 As, Th shares edges with 6 Ca, 4 Ce and 2 Th, and corners with 6 Ca.", "The formation energy is relative to fcc Ca, fcc Ce, fcc Th and grey As.", "Our list of phases has no other structure of this formula, so none was compared.", "r²SCAN leaves the 4f electron of trivalent Ce at the Fermi level, which can make an insulator a metal. A partly filled 4f shell has several states in r²SCAN, and a calculation can end in one that is up to 0.1 eV per atom above the lowest.", "Thorium has no stable isotope, so this crystal is radioactive."], "caution": "Some of these results are doubtful; see the notes after them.", "structure": {"cell": {"a": 7.257, "b": 4.256, "c": 7.369, "beta": 109.79}, "sites": [["Ca", "1a", 0, 0, 0], ["Ca", "1f", 0, 0.5, 0.5], ["Ce", "1e", 0.5, 0.5, 0], ["Th", "1g", 0.5, 0, 0.5], ["As", "2m", 0.2632, 0, 0.7581], ["As", "2n", 0.2599, 0.5, 0.2498]], "relaxed_in": "r²SCAN+rVV10", "before_relaxation": {"source": "a calculated one from the Alexandria database", "space_group": "P2/m", "cell": {"a": 7.296, "b": 4.284, "c": 7.417, "beta": 109.82}, "sites": [["Ca", "1a", 0, 0, 0], ["Ca", "1f", 0, 0.5, 0.5], ["Ce", "1e", 0.5, 0.5, 0], ["Th", "1g", 0.5, 0, 0.5], ["As", "2m", 0.2643, 0, 0.758], ["As", "2n", 0.2609, 0.5, 0.2505]]}}, "values": {"formation_energy_eV_per_atom": -1.552, "energy_above_hull_meV_per_atom": 1, "cohesive_energy_eV_per_atom": 4.97, "band_gap_eV": 0.65, "gap_is_direct": false, "least_direct_gap_eV": 0.71, "density_g_per_cm3": 5.83, "volume_Å3_per_atom": 26.77, "magnetic_order": "none", "formation_energy_with_spin_orbit_eV_per_atom": -1.557, "band_gap_with_spin_orbit_eV": 0.55, "least_direct_gap_with_spin_orbit_eV": 0.6, "dimensions_of_bonding": 3, "is_polar": false, "nearest_neighbours_Å": {"Ce–As": 2.93, "Th–As": 2.96, "Ca–As": 3.02}, "neighbours": {"Ca1": "6 As at 3.02 Å [CaAs₆ octahedron]", "Ca2": "6 As (2 at 3.05 and 4 at 3.06 Å) [CaAs₆ octahedron]", "Ce": "6 As at 2.93 Å [CeAs₆ octahedron, angles 87 to 93°]", "Th": "6 As at 2.96 Å [ThAs₆ octahedron, angles 87 to 93°]", "As1": "2 Ce at 2.93 Å, 1 Th at 2.96 Å and 3 Ca (1 at 3.02 and 2 at 3.06 Å)", "As2": "1 Ce at 2.93 Å, 2 Th at 2.96 Å and 3 Ca (2 at 3.02 and 1 at 3.05 Å)"}, "lowest_mixture_of_other_formulas": [{"formula": "CaThAs2", "space_group": "R-3m", "share_of_atoms": 0.5, "formation_energy_eV_per_atom": -1.596, "structure_is_from": "Alexandria"}, {"formula": "CaCe5As6", "space_group": "C2/m", "share_of_atoms": 0.3, "formation_energy_eV_per_atom": -1.657, "structure_is_from": "Alexandria"}, {"formula": "CaAs", "space_group": "P-62m", "share_of_atoms": 0.2, "formation_energy_eV_per_atom": -1.292, "structure_is_from": "the Materials Project"}], "energy_above_that_mixture_meV_per_atom": 1}, "notes_on_the_results": {"notes": ["With a gap as narrow as this crystal's, r²SCAN+rVV10 can put the wrong valley lowest, as it does in Ge.", "No moments survive from a start with parallel spins.", "The band gap is indirect, from Γ to the zone-boundary point k = (0.5, 0, −0.5). The least direct gap lies at Γ. Here k is in the reciprocal axes of the conventional cell.", "At its size, the gap in r²SCAN+rVV10 is typically 20 to 40% too narrow, by our tests, and can be under half the real one.", "Its Ce comes out tetravalent, with no moment, which is doubtful in a compound without N, O, F or Cl: in our tests Ce was trivalent in all 30 such compounds that had a gap and a measured structure, though most of their formulas ask for that. So the real crystal, if it exists, may have moments on Ce, and then a narrower gap or none, whatever the method's usual error."]}, "run_times": {"relaxation_and_ground_state": ["The learned potential PET-MAD, first guess at the structure, which DFT may not use (8 atoms): 11 s on 4 vCPUs (AMD EPYC).", "Our DFT code, r²SCAN+rVV10 single point, 3 runs (8 atoms): from 9 s (54 k-points) to 15 s (200 k-points) on 4 vCPUs, summing to 35 s.", "Our DFT code, r²SCAN+rVV10 single point (8 atoms, 256 k-points): 11 s on 16 vCPUs (Intel Xeon).", "Our DFT code, r²SCAN+rVV10 relaxation (8 atoms, 96 k-points, 4 steps): 10 s on 16 vCPUs (Intel Xeon).", "Our DFT code, r²SCAN+rVV10 single point with band energies (8 atoms, 120 k-points, bands at 185 k-points): 13 s on 16 vCPUs (AMD EPYC).", "Our DFT code, r²SCAN+rVV10 single point with band energies (8 atoms, 120 k-points, bands at 10 k-points): 33 s on 4 vCPUs (Intel Xeon).", "Our DFT code, r²SCAN+rVV10+SOC single point with band energies (8 atoms, 54 k-points, bands at 14 k-points): 12 s on 16 vCPUs (Intel Xeon).", "Together these used 18 vCPU-minutes."]}}